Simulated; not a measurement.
{"formula": "Ru2PdGa3", "space_group": "Cmmm", "property": "electric field gradients and quadrupole couplings", "method": {"name": "r²SCAN", "program": "our DFT code", "known_error": "In our tests on 74 crystals, 83 quadrupole couplings of various elements lay typically 10% from the measured ones, and within 25% four times in five, though small ones can be far off."}, "notes": ["The gradients are for atoms at rest. Vzz is the tensor's principal value of largest size. A coupling is the size of eQVzz/h, for the isotope's tabulated quadrupole moment Q (Stone, IAEA, INDC(NDS)-0833, 2021). A site's number counts its element's sites in the structure's order.", "The gradient at Pd is what is left of large parts that cancel. In our repeats of gradients over 0.3 × 10²¹ V/m² that passed our other checks, our DFT code's and VASP's sizes differed by over a quarter at 3 of 36 sites of Pd and 12 of 55 of Pt."], "caution": "Some of these results are doubtful; see the notes after them.", "structure": {"cell": {"a": 4.194, "b": 12.764, "c": 3.074}, "sites": [["Ru", "4i", 0, 0.3399, 0], ["Pd", "2a", 0, 0, 0], ["Ga", "2c", 0.5, 0, 0.5], ["Ga", "4j", 0, 0.1742, 0.5]], "relaxed_in": "r²SCAN", "starting_structure": "a guess, made by putting other elements into another crystal's structure, and relaxing or resizing it with learned potentials"}, "values": {"sites": {"Ru": {"Vzz_1e21_V_per_m2": -1.0, "asymmetry": 0.19, "isotope": "101Ru", "quadrupole_coupling_size_MHz": 11.1, "highest_NQR_line_MHz": 3.3}, "Pd": {"Vzz_1e21_V_per_m2": 5.41, "asymmetry": 0.35, "isotope": "105Pd", "quadrupole_coupling_size_MHz": 86.3, "highest_NQR_line_MHz": 25.3}, "Ga1": {"Vzz_1e21_V_per_m2": 6.24, "asymmetry": 0.38, "Vzz_axis": "along a", "isotope": "69Ga", "quadrupole_coupling_size_MHz": 25.8, "highest_NQR_line_MHz": 13.2}, "Ga2": {"Vzz_1e21_V_per_m2": 3.08, "asymmetry": 0.68, "Vzz_axis": "along b", "isotope": "69Ga", "quadrupole_coupling_size_MHz": 12.7, "highest_NQR_line_MHz": 6.84}}}, "ground_state": {"method": "r²SCAN", "program": "our DFT code", "energy_above_hull_meV_per_atom": 0, "magnetic_order": "none"}, "notes_on_the_results": {"notes": ["By Löwdin's projections, Ga1's p orbital along the axis of Vzz holds 0.68 electrons, and the two across it 0.74 each on average; Ga2's p orbital along the axis of Vzz holds 0.70 electrons, and the two across it 0.72 each on average. These counts move charge from anions to cations, so they compare only between sites with like neighbours, and to about 0.03 electron. In our tests an imbalance of under 0.2 electron followed the gradient poorly.", "At Ru and Pd, a coarser mesh of k-points may change the gradient by up to a quarter, or by 0.04 × 10²¹ V/m² where it is small.", "The remaining notes are on the crystal's structure and ground state.", "Learned potentials relaxed some other structures of this formula and put them higher, and DFT didn't calculate them, so one may still be lower."]}, "run_times": {"this_property": ["Our DFT code, r²SCAN single point with electric field gradients (6 atoms, 4,800 k-points): 20 s on 16 vCPUs (AMD EPYC).", "Our DFT code, r²SCAN single point with electric field gradients (6 atoms, 2,100 k-points): 29 s on 4 vCPUs (AMD EPYC).", "Our DFT code, r²SCAN single point (6 atoms, 1,080 k-points): 25 s on 4 vCPUs (AMD EPYC).", "Together these used 8.9 vCPU-minutes."]}}